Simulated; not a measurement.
{"reaction": "[ZrF₂(OH)₂(H₂O)₂] + HF + H₂O ⇌ [ZrF₃(OH)(H₂O)₄]", "what": "Exchange of hydroxide, oxide or water for HF, to give Zr(IV) with 3 × fluoride, at a net charge of 0", "ligand": {"name": "fluoride", "as_a_neutral_molecule": "HF", "SMILES_without_its_movable_protons,_and_with_its_donors_numbered": "[F-:1]"}, "about": "An equilibrium in water at 25 °C and infinite dilution, of the sort that decides what wet etches, cleans and polishes dissolve and keep in solution. A complex here has one central atom, and is given in its lowest form found, with whatever number of bound waters that has. Ions and ligands are crossed to fill series, so many of these species would really precipitate, polymerise or react further, or form too slowly to be seen, and none of that is considered.", "series": ["Exchange of hydroxide, oxide or water for HF, to give M(IV) with 3 × fluoride, at a net charge of 0", "Exchange of hydroxide, oxide or water for L, with a charge of 0, to give Zr(IV) with 3 × L, at a net charge of 0", "Exchange of hydroxide, oxide or water for HF, to give Zr(IV) with n × fluoride, at a net charge of 0", "Exchange of hydroxide, oxide or water for HF, to give Zr(IV) with 3 × fluoride, at a net charge of q"], "method": {"solvent": "There are two models of the water, both inside a continuum. The fuller one gives each solute 12 explicit outer waters, beyond any that are bound to its centre. The other has no outer waters. The continuum has no hydrogen bonds, and hydrates small or highly charged ions too weakly, so without outer waters a reaction that neutralises charge is often too favourable by many powers of ten.", "structures": "The learned potential OrbMol-v2, with a cheap continuum and corrections from DFT, searched the number of bound waters, the donors, the protons' places, the shape and the conformation. The lowest forms were then relaxed in B3LYP-D4 by PySCF, in C-PCM water with SMD's radii, with def2-SVP on H to F, def2-TZVP on heavier atoms (less the main groups' f functions), and diffuse functions on N, chalcogens and halogens. They were ranked by their free energy in ωB97M-V, the main method, less 8 kJ/mol for each bound water, which is our estimate of its gain from outer waters. The lowest was given outer waters, as were any close second and any likely form with one or two more bound waters, which may last only among outer ones. The lowest of those was then taken, by that method and the potential's vibrations, or by DFT's own where those were in doubt. It's used in every method. The model with no outer waters uses the form from which that cluster was begun, which needn't be its own lowest. Except under its clusters, a species is described below as it is with no outer waters.", "outer_waters": "The learned potential searched about 250 arrangements of the outer waters on that form, and B3LYP-D4 relaxed the whole of the likeliest cluster in which the solute keeps its protons and ligands. Its vibrations are from one-sided differences of DFT's forces, less the potential's estimate of their anharmonic error. A solute X has the chemical potential of X(H₂O)₁₂, less that of (H₂O)₁₂ at a twelfth of the liquid's concentration. One minimum so stands for the liquid's many arrangements. Bound waters may come off as it relaxes, which leaves more than 12 outer ones, and those further ones are subtracted at water's own chemical potential. The solute's conformation isn't searched again among the waters, so it may keep an inner hydrogen bond that they would really open. A free ligand, or an ion with only water's ligands, usually has the mean of two or three independent searches. Any CCSD(T) value with outer waters is ωB97M-V's, plus what CCSD(T) changes in the reaction without them, in which each proton is for this counted as H₃O⁺ less H₂O. There is none if a species has another form among the waters.", "free_energies": "All methods share the terms for nuclear motion: a rigid rotor with B3LYP-D4's unscaled harmonic vibrations, from differences of its forces, with Grimme's free-rotor entropy for modes under about 100 cm⁻¹. Small imaginary wavenumbers, which waters' nearly free turns often give, count as real. The terms include the spin's multiplicity and the symmetry number, which for a complex and its clusters is that of its donors on the nearest ideal polyhedron, halved if it's chiral and its ligand isn't. A linear complex has the whole molecule's, if that is larger. Other forms, conformers and orbital degeneracy aren't counted. Solutes are at 1 mol/L, and water is the pure liquid.", "stand_ins": "So it searched again, with a closed-shell element standing in for the centre, for the outer waters of [ZrF₂(OH)₂(H₂O)₂], and for the outer waters of [ZrF₃(OH)(H₂O)₄]. DFT relaxed both results with the real element, and the second was taken if it was clearly lower or a new form.", "energies": "Final energies are single points by PySCF, in the def2-TZVPD basis with density fitting, in SMD's continuum of water at 25 °C, with SMD18's radii for Br and I and at least 2 Å for each metal. Elements past Kr have def2's scalar-relativistic core potentials, and there is no other relativity, no spin–orbit coupling and no counterpoise correction. The second continuum is C-PCM, with 1.2 times the van der Waals radii (1.32 Å for H, and at least 2.4 Å for metals) and no surface tensions. The values in a vacuum are on the same structures. There most ions with two or more negative charges don't bind their last electrons, which only the basis holds in. CCSD(T) is a composite estimate of its basis limit in a vacuum, with ωB97M-V's solvation energy added: Hartree–Fock in quadruple zeta, MP2's correlation extrapolated from triple and quadruple zeta (both by PySCF), and Psi4's DLPNO-CCSD(T) less its local MP2 in triple zeta, with its normal cut-offs, but for a tight one on pairs and looser ones on triples. The bases are jun-cc-pV(n+d)Z for H, B to F and Al to Cl, cc-pwCVnZ for the d block, and aug-cc-pwCVnZ less its highest diffuse shell for the heavier p block, with core potentials from Cu on. The d block's outer cores and the heavier p block's d shells are correlated, and other cores are frozen. On 14 small reactions of ours, the local approximation was 0.014 eV (0.6% of their mean size) from canonical CCSD(T) on average, and at most 0.04 eV (3%), and bound every complex a little too weakly. ", "water": "With outer waters, a water molecule's chemical potential is the step from (H₂O)₁₂ to (H₂O)₁₃, by the means of about 16 searches of each. Without them, it's that of one molecule in the continuum, at 55.34 mol/L.", "properties": "Charges, spins and Wiberg's bond orders are of ωB97M-V's orbitals in SMD, in intrinsic atomic orbitals that are built on the free atoms' Hartree–Fock orbitals. The frontier levels are that calculation's too, where the lowest empty one is often a diffuse state, and the dipole is about the centre of mass.", "tests": "Of 464 species that were searched again with twice the starts, 13 came out over 14 kJ/mol lower with outer waters, which is 2.5 powers of ten in a constant, and 13 as much higher. The largest fall was 25 kJ/mol. Of 925 searches of outer waters on ions that had several, 1 ended over 25 kJ/mol above their middle one, or the lower of two. Such a stray is left out, but wouldn't be noticed in a complex with a ligand, which nearly always has only one. In 189 reactions with no outer waters, ωB97M-V/def2-QZVPPD was 2.9 kJ/mol from the main method on average (4.2% of their free energies' mean size). In 189 reactions with no outer waters, ωB97M-V by Psi4 was 0.9 kJ/mol from the main method on average (1.3% of their free energies' mean size).", "runs": "The runs below include those on rival forms, whose warnings needn't apply to the forms that are used."}, "results": [{"model": "with 12 outer waters", "equation": "[ZrF₂(OH)₂(H₂O)₂] + HF + H₂O ⇌ [ZrF₃(OH)(H₂O)₄]", "known_error": "We found too few measured constants of this sort to check it. As a rough guide, this is the check of our binding constants. Against 553 binding constants that were measured, or follow from measured constants, ωB97M-V's values with 12 outer waters were 2.5 powers of ten off on average (50% of their mean size), with a mean error of +1.8.", "scatter": "Independent searches of one solute's outer waters scatter by about 6 kJ/mol, which here is a standard deviation of about 1.5 in the value.", "log₁₀ K of exchange": {"ωB97M-V": 7.0, "PBE0-D3(BJ)": 2.0, "r²SCAN-D4": 4.8, "CCSD(T)": 5.8}, "agreement": "The 4 methods agree in sign, and span 5.0, or 71% of ωB97M-V's value. They share the structures and the model of the water, whose errors aren't in that spread."}, {"model": "with no outer waters", "equation": "[ZrF₂(OH)₂(H₂O)₂] + HF + H₂O ⇌ [ZrF₃(OH)(H₂O)₄]", "known_error": "We found too few measured constants of this sort to check it. As a rough guide, this is the check of our binding constants. Against 553 binding constants that were measured, or follow from measured constants, ωB97M-V's values with no outer waters were 9.3 powers of ten off on average (185% of their mean size), with a mean error of +9.3.", "log₁₀ K of exchange": {"ωB97M-V": 5.0, "PBE0-D3(BJ)": 2.5, "r²SCAN-D4": 5.8, "LC-ωPBE-D3(BJ)": 3.0, "CCSD(T)": 3.7}, "agreement": "The 5 methods agree in sign, and span 3.3, or 66% of ωB97M-V's value. They share the structures and the model of the water, whose errors aren't in that spread.", "in_another_continuum": {"ωB97M-V in C-PCM": 5.2}}], "free_energy's_parts_kJ_per_mol": {"ωB97M-V energy in a vacuum": -148.9, "ωB97M-V SMD solvation": 33.9, "B3LYP-D4 nuclear motion, with spin and symmetry": 86.7, "total with no outer waters": -28.4, "ωB97M-V change to the model with outer waters": -11.7, "total with 12 outer waters": -40.1}, "species": [{"species": "[ZrF₂(OH)₂(H₂O)₂]", "spin": "singlet", "coordination_number": 6, "shape": "distorted octahedral", "opposite_each_other": ["F and F", "H₂O and OH", "H₂O and OH"], "bonds_to_the_centre": [{"donor": "F", "B3LYP-D4_lengths_Å": [2.008, 2.009], "ωB97M-V_bond_orders": [0.62, 0.62]}, {"donor": "OH", "B3LYP-D4_lengths_Å": [1.983, 1.985], "ωB97M-V_bond_orders": [0.9, 0.9]}, {"donor": "H₂O", "B3LYP-D4_lengths_Å": [2.347, 2.349], "ωB97M-V_bond_orders": [0.28, 0.28]}], "ωB97M-V_charges_e": {"Zr": 1.79, "F, on average": -0.61, "H₂O, on average": 0.17, "OH, on average": -0.45}, "most_positive_proton": {"on": "O", "ωB97M-V_charge_e": 0.438, "B3LYP-D4_bond_length_Å": 0.971}, "ωB97M-V_levels_eV": {"highest filled": -11.229, "lowest empty": 0.549}, "ωB97M-V_dipole_D": 11.41, "ωB97M-V_SMD_solvation_energy_kJ_per_mol": -148.6, "CCSD_T1_diagnostic": 0.016, "B3LYP-D4_zero_point_energy_kJ_per_mol": 195.4, "symmetry_number": 2, "searched": {"relaxations by the learned potential": 264, "constitutions ranked by DFT": 19, "forms that DFT began to relax": 7}, "other_forms": [{"form": "[ZrF₂(OH)₂(H₂O)₃]", "spin": "singlet", "shape": "pentagonal bipyramidal", "donors": {"F": 2, "H₂O": 3, "OH": 2}, "free_energy_above_it_with_no_outer_waters_kJ_per_mol": {"ωB97M-V": 24.1, "PBE0-D3(BJ)": 29.4, "r²SCAN-D4": 21.1, "LC-ωPBE-D3(BJ)": 31.0}}], "forms_compared_with_outer_waters": {"about": "Each is from its own search, and as DFT left it. Their free energies are by ωB97M-V and the learned potential's vibrations, and are unsure by about 10 kJ/mol. ", "forms": [{"form": "[ZrF₂(OH)₂(H₂O)₂]", "spin": "singlet", "shape": "octahedral", "donors": {"F": 2, "H₂O": 2, "OH": 2}, "free_energy_kJ_per_mol": 0}, {"form": "[ZrF₂(OH)₂(H₂O)₃]", "spin": "singlet", "shape": "capped trigonal prismatic", "donors": {"F": 2, "H₂O": 3, "OH": 2}, "free_energy_kJ_per_mol": 1}]}, "its_clusters_with_outer_waters": [{"hydrogen_bonds_given_to_the_outer_waters": 6, "hydrogen_bonds_taken_from_them": 3, "ωB97M-V_charge_on_them_e": 0.24, "B3LYP-D4_bonds_to_the_centre_Å": {"F": [2.0, 2.032], "OH": [2.016, 2.017], "H₂O": [2.281, 2.295]}, "ωB97M-V_chemical_potential_less_that_with_no_outer_waters_kJ_per_mol": -7.4}]}, {"species": "HF", "spin": "singlet", "most_positive_proton": {"on": "F", "ωB97M-V_charge_e": 0.511, "B3LYP-D4_bond_length_Å": 0.936}, "ωB97M-V_most_negative_donor's_charge_e": -0.51, "ωB97M-V_levels_eV": {"highest filled": -14.327, "lowest empty": 2.126}, "ωB97M-V_dipole_D": 2.17, "ωB97M-V_SMD_solvation_energy_kJ_per_mol": -17.9, "CCSD_T1_diagnostic": 0.01, "B3LYP-D4_zero_point_energy_kJ_per_mol": 23.4, "symmetry_number": 1, "searched": {"relaxations by the learned potential": 88, "constitutions ranked by DFT": 1, "forms that DFT began to relax": 1}, "its_clusters_with_outer_waters": [{"hydrogen_bonds_given_to_the_outer_waters": 1, "hydrogen_bonds_taken_from_them": 2, "ωB97M-V_charge_on_them_e": 0.17, "ωB97M-V_chemical_potential_less_that_with_no_outer_waters_kJ_per_mol": -12.1}, {"hydrogen_bonds_given_to_the_outer_waters": 1, "hydrogen_bonds_taken_from_them": 1, "ωB97M-V_charge_on_them_e": 0.16, "ωB97M-V_chemical_potential_less_that_with_no_outer_waters_kJ_per_mol": -9.1}, {"hydrogen_bonds_given_to_the_outer_waters": 1, "hydrogen_bonds_taken_from_them": 2, "ωB97M-V_charge_on_them_e": 0.17, "ωB97M-V_chemical_potential_less_that_with_no_outer_waters_kJ_per_mol": -8.6}]}, {"species": "[ZrF₃(OH)(H₂O)₄]", "spin": "singlet", "coordination_number": 8, "shape": "dodecahedral", "bonds_to_the_centre": [{"donor": "F", "B3LYP-D4_lengths_Å": [2.017, 2.021, 2.022], "ωB97M-V_bond_orders": [0.61, 0.61, 0.61]}, {"donor": "OH", "B3LYP-D4_lengths_Å": [2.048], "ωB97M-V_bond_orders": [0.74]}, {"donor": "H₂O", "B3LYP-D4_lengths_Å": [2.422, 2.423, 2.433, 2.435], "ωB97M-V_bond_orders": [0.25, 0.25, 0.25, 0.25]}], "ωB97M-V_charges_e": {"Zr": 1.8, "F, on average": -0.62, "H₂O, on average": 0.14, "OH": -0.52}, "most_positive_proton": {"on": "O", "ωB97M-V_charge_e": 0.429, "B3LYP-D4_bond_length_Å": 0.971}, "ωB97M-V_levels_eV": {"highest filled": -10.842, "lowest empty": 0.58}, "ωB97M-V_dipole_D": 3.78, "ωB97M-V_SMD_solvation_energy_kJ_per_mol": -163.5, "CCSD_T1_diagnostic": 0.0147, "B3LYP-D4_zero_point_energy_kJ_per_mol": 305.5, "symmetry_number": 1, "searched": {"relaxations by the learned potential": 352, "constitutions ranked by DFT": 15, "forms that DFT began to relax": 9}, "other_forms": [{"form": "[ZrF₃(OH)(H₂O)₂]", "spin": "singlet", "shape": "octahedral", "donors": {"F": 3, "H₂O": 2, "OH": 1}, "free_energy_above_it_with_no_outer_waters_kJ_per_mol": {"ωB97M-V": -27.0, "PBE0-D3(BJ)": -40.2, "r²SCAN-D4": -24.2, "LC-ωPBE-D3(BJ)": -41.7}}, {"form": "[ZrF₃(OH)(H₂O)₃]", "spin": "singlet", "shape": "capped octahedral", "donors": {"F": 3, "H₂O": 3, "OH": 1}, "free_energy_above_it_with_no_outer_waters_kJ_per_mol": {"ωB97M-V": 3.7, "PBE0-D3(BJ)": -4.8, "r²SCAN-D4": 2.9, "LC-ωPBE-D3(BJ)": -4.1}}], "B3LYP-D4_harmonic_wavenumbers_cm⁻¹": "72 84 107 116 125 133 145 147 165 171 174 191 198 202 208 215 227 244 257 267 272 328 401 429 453 470 477 484 489 530 541 552 572 579 652 1559 1561 1565 1567 3745 3751 3752 3757 3824 3827 3829 3830 3834", "B3LYP-D4_atoms_Å": "Zr 0.000 0.000 0.000; F 1.196 0.626 -1.499; F -0.511 1.872 0.565; F 0.041 -0.630 1.920; O 1.750 -1.676 -0.020; O -1.412 0.796 -1.814; O 2.036 0.888 0.999; O -0.728 -1.733 -0.814; O -2.339 -0.028 0.627; H 1.321 -2.530 -0.197; H -1.087 1.628 -2.194; H -2.632 -0.853 1.044; H 2.275 0.472 1.843; H -1.609 -1.743 -1.213; H 2.823 0.809 0.436; H 2.230 -1.791 0.815; H -2.546 0.677 1.262; H -2.321 0.979 -1.527", "forms_compared_with_outer_waters": {"about": "Each is from its own search, and as DFT left it. Their free energies are by ωB97M-V and the learned potential's vibrations, and are unsure by about 10 kJ/mol. ", "forms": [{"form": "[ZrF₃(OH)(H₂O)₄]", "spin": "singlet", "shape": "dodecahedral", "donors": {"F": 3, "H₂O": 4, "OH": 1}, "free_energy_kJ_per_mol": 0}, {"form": "[ZrF₃(OH)(H₂O)₂]", "spin": "singlet", "shape": "octahedral", "donors": {"F": 3, "H₂O": 2, "OH": 1}, "free_energy_kJ_per_mol": 1}]}, "its_clusters_with_outer_waters": [{"hydrogen_bonds_given_to_the_outer_waters": 7, "hydrogen_bonds_taken_from_them": 8, "ωB97M-V_charge_on_them_e": 0.08, "B3LYP-D4_bonds_to_the_centre_Å": {"F": [2.041, 2.062, 2.085], "OH": [2.064], "H₂O": [2.295, 2.321, 2.404, 2.468]}, "ωB97M-V_chemical_potential_less_that_with_no_outer_waters_kJ_per_mol": -20.1}], "the_first_cluster's_B3LYP-D4_atoms_Å": "Zr 0.000 0.000 0.000; F 1.450 0.957 -1.072; F -0.278 1.604 1.302; F -0.269 -1.395 1.494; O 1.413 -1.678 -0.675; O -1.012 1.579 -1.368; O 1.938 0.081 1.420; O -1.074 -1.157 -1.329; O -2.364 0.163 0.689; H 1.158 -2.608 -0.433; H -0.551 2.450 -1.435; H -2.672 -0.685 1.103; H 1.777 -0.226 2.335; H -1.898 -0.758 -1.643; H 2.436 0.930 1.500; H 2.388 -1.596 -0.517; H -2.414 0.820 1.402; H -1.987 1.724 -1.388; O -1.987 -3.553 -0.507; H -2.483 -3.366 0.307; H -1.676 -2.657 -0.815; O 1.078 3.890 1.204; H 0.493 3.106 1.334; H 0.744 4.579 1.798; O -2.801 -2.125 2.092; H -1.824 -2.100 2.048; H -3.014 -1.615 2.913; O -0.882 1.088 3.956; H -0.719 1.348 3.026; H -0.214 0.387 4.111; O 0.761 3.673 -1.554; H 1.349 2.900 -1.635; H 0.869 3.934 -0.612; O 3.362 2.437 1.596; H 3.799 2.606 2.444; H 2.627 3.095 1.529; O 0.633 -4.215 -0.086; H -0.347 -4.086 -0.156; H 0.795 -4.429 0.845; O 0.969 -1.013 3.821; H 1.319 -1.721 4.382; H 0.443 -1.449 3.118; O 4.127 -1.469 -0.429; H 4.419 -1.673 0.473; H 4.244 -0.490 -0.519; O 4.124 1.257 -0.845; H 4.093 1.723 0.016; H 3.171 1.168 -1.063; O -3.744 1.590 -1.229; H -3.522 0.932 -0.534; H -4.144 1.080 -1.949; O -3.207 -0.385 4.179; H -3.215 -0.722 5.087; H -2.386 0.165 4.115"}], "run_times": ["a search by a learned potential (OrbMol-v2, with a cheap continuum), with single points by B3LYP-D4 in C-PCM water in PySCF, 4 runs (2 to 19 atoms): 18 to 177 s each on 8 vCPUs (AMD EPYC).", "relaxation of the likeliest forms by B3LYP-D4 in C-PCM water, in PySCF, 3 runs (13 to 19 atoms): 37 to 389 s each on 8 vCPUs (AMD EPYC, Intel Xeon).", "a search by a learned potential (OrbMol-v2, with a cheap continuum), with single points and forces by B3LYP-D4 in C-PCM water in PySCF, 2 runs (18 to 19 atoms): 266 to 295 s each on 8 vCPUs (AMD EPYC).", "relaxation of the likeliest forms by B3LYP-D4 in C-PCM water, in PySCF, 2 runs (2 to 3 atoms): 16 to 17 s each on 4 vCPUs (AMD EPYC).", "vibrations by B3LYP-D4 in C-PCM water, in PySCF, 3 runs (2 to 12 atoms): 5 to 327 s each on 4 vCPUs (AMD EPYC, Intel Xeon).", "def2-TZVPD single points in PySCF, in four functionals in SMD water, and in ωB97M-V also in C-PCM and a vacuum, 11 runs (2 to 18 atoms): 9 to 424 s each on 4 vCPUs (AMD EPYC, Intel Xeon).", "vibrations by B3LYP-D4 in C-PCM water, in PySCF, 4 runs (13 to 18 atoms): 125 to 779 s each on 16 vCPUs (AMD EPYC, Intel Xeon).", "a search for forms with more bound waters by a learned potential (OrbMol-v2, with a cheap continuum), with single points by B3LYP-D4 in C-PCM water in PySCF (19 atoms): 90 s on 8 vCPUs (AMD EPYC).", "a search of outer waters by a learned potential (OrbMol-v2, with a cheap continuum), 7 runs (38 to 54 atoms): 374 to 1,107 s each on 32 vCPUs (AMD EPYC, Intel Xeon).", "relaxation with outer waters by B3LYP-D4 in C-PCM water, in PySCF, 11 runs (38 to 54 atoms): 313 to 1,816 s each on 16 vCPUs (AMD EPYC, Intel Xeon).", "a search of outer waters by a learned potential (OrbMol-v2, with a cheap continuum), with a closed-shell stand-in for the centre, 4 runs (48 to 54 atoms): 602 to 1,553 s each on 32 vCPUs (AMD EPYC, Intel Xeon).", "def2-TZVPD single points in PySCF, in three functionals in SMD water, 3 runs (48 to 52 atoms): 832 to 1,103 s each on 16 vCPUs (AMD EPYC, Intel Xeon).", "vibrations with outer waters by B3LYP-D4 in C-PCM water, in PySCF, 7 runs (38 to 54 atoms): 856 to 3,747 s each on 32 vCPUs (AMD EPYC, Intel Xeon).", "def2-TZVPD single points in PySCF, in three functionals in SMD water, 3 runs (38 atoms): 551 to 857 s each on 8 vCPUs (AMD EPYC, Intel Xeon).", "def2-TZVPD single points in PySCF, in three functionals in SMD water (54 atoms): 686 s on 32 vCPUs (AMD EPYC)."]}